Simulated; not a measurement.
{"formula": "Sc2CuAuSn2", "space_group": "Pm", "property": "Mössbauer parameters", "of": {"nucleus": "197Au"}, "method": {"name": "r²SCAN", "program": "dft", "known_error": "Those of linear gold(I) were 11 to 38% too small, and those of square-planar gold(III) up to 1.9 mm/s off, most of all where the measured one is near zero."}, "notes": ["Spin–orbit coupling is left out, which can move the gradients at and beside Au and Sn. In our tests it moved some heavy elements' by next to nothing, and Bi's in Bi₂Se₃ by over half.", "Where the asymmetry is near 1, the signs and Vzz's axis say little.", "The line was fitted to shifts from −1.47 to +2.45 mm/s, so one outside that range may be further off."], "caution": "Some of these results are doubtful; see the notes after them.", "values": {"sites": {"Au1": {"isomer_shift_mm_per_s": null, "quadrupole_splitting_mm_per_s": 0.44, "Vzz_1e21_V_per_m2": 4.01, "asymmetry": 0.44, "Vzz_axis": "along its bonds to Sc and Sn"}, "Au2": {"isomer_shift_mm_per_s": null, "quadrupole_splitting_mm_per_s": -0.14, "Vzz_1e21_V_per_m2": -1.15, "asymmetry": 0.87, "Vzz_axis": "at 22° to its shortest bond (to Sc)"}, "Au3": {"isomer_shift_mm_per_s": null, "quadrupole_splitting_mm_per_s": 0.1, "Vzz_1e21_V_per_m2": 0.81, "asymmetry": 0.92, "Vzz_axis": "along b"}, "Au4": {"isomer_shift_mm_per_s": null, "quadrupole_splitting_mm_per_s": 0.35, "Vzz_1e21_V_per_m2": 3.13, "asymmetry": 0.5, "Vzz_axis": "along its bonds to Sc and Sn"}}}, "structure": {"cell": {"a": 7.773, "b": 4.477, "c": 14.86, "beta": 99.83}, "sites": [["Sc", "1a", 0, 0, 0], ["Sc", "1a", 0.2444, 0, 0.751], ["Sc", "1a", 0.493, 0, 0.5018], ["Sc", "1a", 0.7466, 0, 0.2443], ["Sc", "1b", 0.002, 0.5, 0.5025], ["Sc", "1b", 0.2451, 0.5, 0.2441], ["Sc", "1b", 0.4997, 0.5, 0.0022], ["Sc", "1b", 0.7552, 0.5, 0.7541], ["Cu", "1a", 0.1847, 0, 0.5646], ["Cu", "1a", 0.6868, 0, 0.0608], ["Cu", "1a", 0.9384, 0, 0.8148], ["Cu", "1b", 0.1852, 0.5, 0.0603], ["Au", "1a", 0.4332, 0, 0.3102], ["Au", "1b", 0.4364, 0.5, 0.814], ["Au", "1b", 0.6859, 0.5, 0.565], ["Au", "1b", 0.9356, 0.5, 0.3108], ["Sn", "1a", 0.1238, 0, 0.3808], ["Sn", "1a", 0.3709, 0, 0.1176], ["Sn", "1a", 0.6355, 0, 0.8791], ["Sn", "1a", 0.884, 0, 0.6309], ["Sn", "1b", 0.1162, 0.5, 0.8778], ["Sn", "1b", 0.3624, 0.5, 0.6236], ["Sn", "1b", 0.6228, 0.5, 0.375], ["Sn", "1b", 0.8719, 0.5, 0.118]], "relaxed_in": "r²SCAN", "starting_structure": "a calculated one from the Open Quantum Materials Database"}, "ground_state": {"method": "r²SCAN", "program": "dft", "energy_above_hull_meV_per_atom": 11, "magnetic_order": "none"}, "notes_on_the_results": {"notes": ["The parameters are for atoms at rest. Velocities are for the γ ray of 77.3 keV. The splitting has the sign of eQVzz, for the ground level's tabulated quadrupole moment Q of +547 mb (Stone, IAEA, INDC(NDS)-0833, 2021). A site's number counts its element's sites in the structure's order.", "At Au1 the isomer shift comes out as +4.87 mm/s.", "At Au2 the isomer shift comes out as +4.90 mm/s.", "At Au3 the isomer shift comes out as +4.86 mm/s.", "At Au3, a coarser mesh of k-points changes the quadrupole splitting by 0.01 mm/s.", "At Au4 the isomer shift comes out as +4.88 mm/s.", "By Löwdin's projections in the DFT code, Au1's d orbitals hold 9.53 electrons, and dxy + dx²−y² − (dxz + dyz)/2 − dz² is 0.00, with z along the axis of Vzz; Au2's d orbitals hold 9.53 electrons, and dxy + dx²−y² − (dxz + dyz)/2 − dz² is 0.00, with z along the axis of Vzz; Au4's d orbitals hold 9.53 electrons, and dxy + dx²−y² − (dxz + dyz)/2 − dz² is 0.00, with z along the axis of Vzz. These counts move charge from anions to cations, so they compare only between sites with like neighbours, and to about 0.03 electron. A positive imbalance makes Vzz more positive, but uneven p orbitals, which aren't counted, often outweigh it.", "The isomer shift is against a source in Pt, from the density at the nucleus by a straight line that is fitted to the measured shifts of 12 sites. It misses those by nearly a fifth of their range, so the shift isn't given as a value."]}, "run_times": {"this_property": ["r²SCAN single point with electric field gradients (24 atoms, 336 k-points): 95 s on 16 vCPUs (Intel Xeon).", "r²SCAN single point with electric field gradients on a coarser k-mesh as a check (24 atoms, 210 k-points): 59 s on 16 vCPUs (Intel Xeon).", "r²SCAN single point (24 atoms, 210 k-points): 3.1 min on 16 vCPUs (Intel Xeon).", "Together these used 91 vCPU-minutes."]}}